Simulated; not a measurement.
{"formula": "La4SnAsS2", "space_group": "P2/m", "property": "Mössbauer parameters", "of": {"nucleus": "119Sn"}, "method": {"name": "r²SCAN+rVV10", "program": "dft", "known_error": "In our tests its isomer shifts missed 27 measured ones by 0.12 mm/s on average, and its splittings were typically a quarter off, and too large for tin(II)."}, "notes": ["The parameters are for atoms at rest. Velocities are for the γ ray of 23.87 keV. The splitting has the sign of eQVzz, for the excited level's tabulated quadrupole moment Q of −132 mb (Stone, IAEA, INDC(NDS)-0833, 2021).", "The isomer shift is against CaSnO₃ or SnO₂, from the density at the nucleus by a straight line that is fitted to the measured shifts of 27 sites. How well it ranks similar crystals hasn't been tested.", "Spin–orbit coupling is left out, which can move the gradients at and beside Sn. In our tests it moved some heavy elements' by next to nothing, and Bi's in Bi₂Se₃ by over half."], "values": {"sites": {"Sn": {"isomer_shift_mm_per_s": 2.04, "quadrupole_splitting_mm_per_s": 0.11, "Vzz_1e21_V_per_m2": -1.23, "asymmetry": 0.73, "Vzz_axis": "at 42° to its shortest bond (to La)"}}}, "structure": {"cell": {"a": 7.461, "b": 4.356, "c": 7.559, "beta": 109.79}, "sites": [["La", "2m", 0.2547, 0, 0.7456], ["La", "2n", 0.2612, 0.5, 0.2602], ["Sn", "1a", 0, 0, 0], ["As", "1f", 0, 0.5, 0.5], ["S", "1e", 0.5, 0.5, 0], ["S", "1g", 0.5, 0, 0.5]], "relaxed_in": "r²SCAN+rVV10", "starting_structure": "a calculated one from the Alexandria database"}, "ground_state": {"method": "r²SCAN+rVV10", "program": "dft", "energy_above_hull_meV_per_atom": 55, "magnetic_order": "none"}, "notes_on_the_results": {"notes": ["At Sn, a coarser mesh of k-points changes the quadrupole splitting by 0.02 mm/s.", "By Löwdin's projections, Sn's valence shell holds 1.36 s and 3.17 p electrons, of which the p orbital along the axis of Vzz holds 1.06 electrons, and the two across it 1.05 each on average. These counts move charge from anions to cations, so they compare only between sites with like neighbours, and to about 0.03 electron. In our tests an imbalance of under 0.2 electron followed the gradient poorly. In a few test crystals an s electron was worth about +3.6 mm/s of shift, and a p electron −0.4."]}, "run_times": {"this_property": ["r²SCAN+rVV10 single point with electric field gradients, 2 runs (8 atoms): 21 s (864 k-points) and 25 s (1,760 k-points) on 16 vCPUs (AMD EPYC).", "r²SCAN+rVV10 single point (8 atoms, 384 k-points): 15 s on 16 vCPUs (AMD EPYC).", "Together these used 16 vCPU-minutes."]}}